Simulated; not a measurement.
{"material": "amorphous SiO₂/largely crystalline HfO₂ with an oxide layer of Ta, at 10.9×10¹⁴ cations/cm²", "family": "thinner and thicker dipole layers between amorphous silica and largely crystalline hafnia", "design": {"dopant": "Ta", "codopant": null, "share": 50, "cations": 12}, "added_cations_1e14_per_cm2": {"Ta": 10.88}, "method": "Learned potentials made this structure. NEP89 quenched the two films, and PET-MAD relaxed them, and then, with every mass set to 25 u, melted the middle of the stack at 5000 K, held it at 3200 K for 4.5 ps, cooled it to 1400 K in 9 ps and then to 100 K, and relaxed it. r²SCAN at 500 eV (PAW, Γ point, dipole correction) then relaxed it for up to 12 steps, towards 0.12 eV/Å. Atoms tagged 0 stayed where the potentials put them, and those tagged 2 moved as one body. The undoped stacks' and crystalline oxides' values were calculated beforehand in the DFT code, with the same PAW files. A threshold shift is the vacuum step of a blank, which is the same stack with a layer of HfO₂, less this stack's. The blank's layer has as many cations as this one. What HSE06 adds to the blank is taken from a blank with eight. No cell was tested for whether bonds still join the silica to the hafnia.", "check_against_measurements": "At this dose the method failed its check. With La, Al and Y, mean shifts from the blank were 0.37 V off, where predicting no shift gives 0.29, though the three came out in the measured order. From the stack with no layer, which wasn't the check's zero, they were 0.20 V off. The measured values were interpolated or scaled from other doses, and the other elements and quantities are unchecked at this one. Measured with Ta alone, in other stacks: about +0.1 V from a cap of unknown dose (Sato et al., VLSI Symposium 2008).", "limits": "There is no silicon channel, gate metal or fixed charge, and the layer was put at the interface by hand. The potentials have no explicit long-range electrostatics. PET-MAD's energies favour large dipoles more than r²SCAN's do, so it probably exaggerates differences between layers. The slab's free faces can set its gap. The melt's height is fixed by an assumed volume for each oxide, which the added thickness mostly repeats.", "note": "This is one small glass. Its step scatters from glass to glass by 0.6 to 1.2 V, depending on the layer, so only the mean of many is a prediction. A state's shares are as the DFT code divides it among the atoms, and another division would give other shares.", "zero_of_the_shifts": "The blank only adds HfO₂ to HfO₂, which should shift nothing, yet its vacuum step lies 0.41 ± 0.05 V from that of the stack with no layer, for an unknown cause. So the zero of these shifts is unsure by about that much, and those from the blank were mostly more negative than the measured ones. This layer's mean shift is negative from the blank and positive from the stack with no layer, so the calculation doesn't show which way it moves a threshold.", "threshold_shift_of_all_cells_V": {"mean": -0.365, "standard_error": 0.061, "cells": 128, "mean_from_the_stack_with_no_layer": 0.045}, "r2SCAN": {"vacuum_step_hafnia_less_silica_eV": -1.472, "slab_gap_eV": 3.835, "highest_filled_state_shares": {"O": 0.95, "Si": 0.0, "Hf": 0.04, "Ta": 0.01}, "lowest_empty_state_shares": {"O": 0.34, "Si": 0.01, "Hf": 0.05, "Ta": 0.6}, "threshold_shift_V": -0.657, "largest_force_left_eV_per_angstrom": 0.086, "dopants": {"Ta": {"effective_coordination_number": 4.89, "oxygen_bond_angstrom": 1.925, "share_of_its_oxygens_on_Si": 0.23, "share_of_its_oxygens_on_Hf": 0.4}}, "Si_O_Si_bridges": 43, "oxygens_on_one_Si": 10, "O_O_bonds": 0}, "structure_from_the_learned_potentials": {"cell_angstrom": [10.5, 10.5, 32.0], "elements": "O Si O O O O O O O O O O O Si Si Si O O Si Si O O O O Si Si O Si Si O Si O Si O O O O Si O Si Si O O O Si O O O O O Si O O O O O O O Si O Si O Si O O Si Si Si Si O O O O Hf O O O Hf O O O Hf O O Hf O O Hf Hf O O Hf O O O O Hf O O O O Hf Hf O Hf O Hf Hf O Hf O O O Hf O O Hf O O Hf O O O Hf Hf O Hf O O O O Hf Hf O O Hf O O O O O Hf O O O O Ta O O O Ta O O O O O Ta Ta Ta O O Ta Ta O O O Ta O O O O O O Ta O Ta O O O O Ta O O Ta O O", "tags": "100110001110111100110010000011100110110001111101011010011110000111001100121121222111221122211111122121222221211212221121221121112212211221112221111111111111111111111111111111111111111111", "positions_angstrom": [[6.036, 5.052, 13.545], [8.002, 7.991, 6.354], [7.133, 3.147, 7.725], [7.838, 6.624, 9.896], [2.361, 5.91, 11.16], [8.863, 3.274, 5.817], [6.727, 7.056, 5.967], [1.797, 2.548, 8.804], [8.996, 0.78, 14.696], [1.852, 6.923, 13.622], [3.475, 7.95, 10.111], [3.029, 1.208, 6.89], [0.675, 9.825, 12.263], [10.169, 1.868, 14.822], [10.171, 3.69, 12.32], [2.093, 10.347, 12.841], [7.755, 9.486, 5.692], [6.931, 1.698, 5.468], [4.816, 4.029, 13.269], [4.74, 9.992, 11.941], [6.109, 5.636, 8.1], [7.339, 0.576, 7.828], [5.288, 0.931, 12.296], [2.779, 5.827, 8.706], [5.842, 5.8, 6.513], [6.678, 1.872, 8.595], [9.803, 2.257, 8.273], [6.895, 0.259, 6.27], [4.715, 8.79, 9.537], [2.516, 9.5, 14.176], [2.129, 5.617, 12.711], [10.271, 7.116, 8.485], [10.006, 3.238, 6.954], [5.343, 3.375, 11.872], [7.454, 1.942, 12.857], [5.298, 10.439, 6.272], [5.036, 5.913, 10.391], [6.278, 2.069, 11.729], [10.113, 4.796, 7.4], [2.876, 5.554, 7.106], [8.895, 7.682, 9.144], [6.896, 1.986, 10.21], [9.843, 3.146, 15.777], [3.302, 7.995, 17.075], [8.03, 0.505, 13.421], [10.318, 2.391, 13.277], [8.03, 8.326, 7.939], [3.453, 4.856, 13.173], [1.516, 6.285, 6.521], [6.875, 1.746, 16.764], [9.988, 10.035, 11.146], [4.183, 9.732, 8.438], [4.992, 8.804, 12.977], [0.881, 2.665, 6.305], [4.234, 6.1, 6.382], [9.472, 8.774, 10.238], [3.158, 10.095, 11.658], [5.549, 9.614, 10.617], [3.448, 6.341, 10.084], [3.01, 3.944, 6.912], [10.464, 6.344, 7.061], [6.355, 4.455, 5.698], [4.367, 0.51, 7.475], [10.426, 3.248, 10.761], [0.093, 0.71, 10.174], [6.268, 6.455, 9.437], [2.219, 2.569, 7.224], [7.271, 3.165, 6.112], [0.323, 2.196, 9.551], [5.796, 7.87, 8.863], [9.401, 7.14, 6.055], [5.075, 1.674, 8.378], [8.121, 6.563, 20.545], [9.161, 10.101, 26.104], [3.982, 7.243, 22.962], [0.307, 7.303, 22.809], [5.66, 8.637, 24.711], [9.309, 5.68, 22.387], [2.161, 0.86, 24.524], [2.162, 3.385, 24.712], [7.411, 0.894, 26.48], [7.355, 8.511, 21.326], [7.27, 7.118, 14.486], [5.892, 4.667, 20.504], [7.41, 7.519, 25.0], [3.909, 6.145, 26.472], [1.661, 0.15, 18.267], [4.014, 3.251, 20.979], [2.161, 10.102, 26.105], [3.912, 8.953, 26.532], [9.159, 0.854, 24.521], [5.68, 0.615, 22.453], [8.291, 1.202, 20.413], [7.51, 4.638, 22.466], [3.829, 2.12, 22.819], [7.407, 7.239, 22.897], [7.477, 3.13, 20.978], [3.911, 0.895, 26.475], [2.161, 8.635, 24.713], [0.158, 8.395, 18.884], [5.662, 6.111, 24.519], [2.078, 5.693, 22.41], [3.911, 2.27, 25.005], [9.161, 3.38, 24.716], [5.661, 4.854, 26.101], [7.408, 3.704, 26.53], [3.909, 7.521, 25.002], [6.226, 3.651, 17.14], [7.41, 8.953, 26.527], [3.832, 8.575, 21.371], [3.9, 10.075, 22.749], [0.412, 3.702, 26.53], [7.557, 2.016, 22.795], [5.662, 10.103, 26.104], [9.162, 8.632, 24.712], [0.408, 6.143, 26.48], [9.022, 0.598, 22.296], [3.979, 4.752, 22.39], [9.164, 6.104, 24.52], [2.254, 0.796, 22.377], [2.155, 6.109, 24.522], [3.911, 3.704, 26.53], [0.385, 4.684, 22.904], [0.549, 8.141, 20.893], [0.41, 7.515, 25.006], [2.384, 7.132, 20.978], [5.716, 5.82, 22.481], [1.818, 9.589, 21.408], [0.411, 8.951, 26.532], [7.41, 6.146, 26.472], [5.546, 7.168, 21.004], [2.16, 4.853, 26.104], [7.41, 2.267, 25.006], [0.127, 6.096, 20.607], [5.692, 9.627, 21.102], [0.411, 2.267, 25.004], [5.661, 3.387, 24.71], [7.332, 4.162, 15.564], [9.444, 3.836, 20.545], [0.357, 1.437, 22.674], [5.663, 0.861, 24.523], [9.161, 4.852, 26.104], [0.409, 0.892, 26.476], [2.797, 1.53, 20.497], [0.81, 8.716, 16.075], [9.115, 0.118, 17.72], [0.518, 4.486, 19.67], [7.003, 9.931, 14.054], [7.185, 2.9, 18.889], [2.01, 4.113, 20.9], [0.263, 4.792, 16.11], [3.806, 9.197, 19.371], [2.388, 1.385, 13.319], [8.716, 10.402, 12.077], [10.285, 5.002, 17.892], [1.831, 6.135, 16.144], [0.28, 9.658, 17.58], [2.44, 7.89, 15.159], [7.804, 5.272, 14.198], [3.37, 1.563, 16.72], [4.277, 7.381, 14.883], [5.926, 8.428, 14.585], [2.74, 2.177, 15.049], [2.241, 5.422, 18.72], [4.884, 6.765, 18.495], [4.457, 2.918, 14.427], [5.117, 8.766, 18.169], [7.115, 5.284, 17.94], [6.826, 8.169, 19.033], [1.207, 2.9, 18.549], [4.123, 3.0, 18.902], [0.986, 1.197, 15.47], [6.042, 0.004, 18.587], [7.528, 1.047, 18.357], [9.569, 5.757, 15.1], [6.621, 6.225, 19.431], [1.838, 3.734, 15.392], [5.681, 2.083, 21.057], [8.772, 4.482, 12.717], [9.323, 9.264, 21.285], [2.669, 1.82, 18.55], [4.486, 4.676, 16.802], [5.656, 9.091, 16.338], [3.351, 6.023, 17.451], [7.404, 9.971, 22.806], [0.819, 4.704, 12.809]]}, "structure_after_r2SCAN": {"cell_angstrom": [10.5, 10.5, 32.0], "elements": "O Si O O O O O O O O O O O Si Si Si O O Si Si O O O O Si Si O Si Si O Si O Si O O O O Si O Si Si O O O Si O O O O O Si O O O O O O O Si O Si O Si O O Si Si Si Si O O O O Hf O O O Hf O O O Hf O O Hf O O Hf Hf O O Hf O O O O Hf O O O O Hf Hf O Hf O Hf Hf O Hf O O O Hf O O Hf O O Hf O O O Hf Hf O Hf O O O O Hf Hf O O Hf O O O O O Hf O O O O Ta O O O Ta O O O O O Ta Ta Ta O O Ta Ta O O O Ta O O O O O O Ta O Ta O O O O Ta O O Ta O O", "tags": "100110001110111100110010000011100110110001111101011010011110000111001100121121222111221122211111122121222221211212221121221121112212211221112221111111111111111111111111111111111111111111", "positions_angstrom": [[6.235, 5.028, 13.582], [8.002, 7.991, 6.354], [7.133, 3.147, 7.725], [7.833, 6.641, 9.896], [2.397, 5.907, 11.16], [8.863, 3.274, 5.817], [6.727, 7.056, 5.967], [1.797, 2.548, 8.804], [9.181, 0.756, 14.723], [2.02, 6.846, 13.654], [3.506, 7.95, 10.11], [3.029, 1.208, 6.89], [0.854, 9.759, 12.179], [10.39, 1.807, 14.862], [10.34, 3.618, 12.355], [2.261, 10.269, 12.799], [7.755, 9.486, 5.692], [6.931, 1.698, 5.468], [5.013, 4.029, 13.247], [4.931, 9.957, 11.926], [6.109, 5.636, 8.1], [7.339, 0.576, 7.828], [5.463, 0.9, 12.292], [2.779, 5.827, 8.706], [5.842, 5.8, 6.513], [6.678, 1.872, 8.595], [9.803, 2.257, 8.273], [6.895, 0.259, 6.27], [4.742, 8.79, 9.521], [2.706, 9.411, 14.122], [2.285, 5.564, 12.711], [10.271, 7.116, 8.485], [10.006, 3.238, 6.954], [5.539, 3.373, 11.853], [7.625, 1.931, 12.853], [5.298, 10.439, 6.272], [5.053, 5.913, 10.393], [6.442, 2.048, 11.73], [10.113, 4.796, 7.4], [2.876, 5.554, 7.106], [8.895, 7.682, 9.144], [6.989, 1.952, 10.191], [10.098, 3.083, 15.836], [3.593, 7.943, 17.065], [8.221, 0.51, 13.438], [10.507, 2.325, 13.31], [8.03, 8.326, 7.939], [3.666, 4.869, 13.099], [1.516, 6.285, 6.521], [7.205, 1.678, 16.79], [10.115, 9.995, 11.123], [4.183, 9.732, 8.438], [5.219, 8.76, 12.941], [0.881, 2.665, 6.305], [4.234, 6.1, 6.382], [9.509, 8.754, 10.243], [3.351, 10.055, 11.637], [5.664, 9.589, 10.556], [3.471, 6.342, 10.073], [3.01, 3.944, 6.912], [10.464, 6.344, 7.061], [6.355, 4.455, 5.698], [4.367, 0.51, 7.475], [10.498, 3.192, 10.784], [0.168, 0.669, 10.128], [6.268, 6.459, 9.429], [2.219, 2.569, 7.224], [7.271, 3.165, 6.112], [0.343, 2.171, 9.537], [5.776, 7.848, 8.809], [9.401, 7.14, 6.055], [5.075, 1.674, 8.378], [8.545, 6.491, 20.51], [9.618, 10.008, 26.084], [4.444, 7.16, 22.941], [0.765, 7.214, 22.787], [6.117, 8.545, 24.691], [9.767, 5.588, 22.37], [2.618, 0.768, 24.504], [2.618, 3.293, 24.692], [7.868, 0.802, 26.46], [7.809, 8.438, 21.308], [7.528, 7.082, 14.479], [6.322, 4.595, 20.496], [7.867, 7.426, 24.981], [4.366, 6.052, 26.452], [2.082, 0.085, 18.236], [4.484, 3.184, 20.954], [2.618, 10.01, 26.086], [4.369, 8.86, 26.512], [9.616, 0.762, 24.501], [6.135, 0.534, 22.438], [8.732, 1.118, 20.411], [7.958, 4.56, 22.451], [4.279, 2.047, 22.794], [7.844, 7.163, 22.872], [7.931, 3.052, 20.97], [4.368, 0.802, 26.456], [2.618, 8.543, 24.693], [0.556, 8.368, 18.894], [6.118, 6.019, 24.499], [2.534, 5.611, 22.391], [4.368, 2.177, 24.985], [9.618, 3.288, 24.696], [6.118, 4.762, 26.081], [7.865, 3.612, 26.511], [4.366, 7.429, 24.982], [6.505, 3.547, 17.214], [7.867, 8.86, 26.507], [4.279, 8.501, 21.371], [4.351, 10.004, 22.74], [0.869, 3.609, 26.511], [8.013, 1.932, 22.783], [6.119, 10.011, 26.084], [9.619, 8.539, 24.693], [0.865, 6.05, 26.461], [9.479, 0.512, 22.285], [4.439, 4.668, 22.373], [9.621, 6.012, 24.5], [2.708, 0.723, 22.359], [2.612, 6.017, 24.502], [4.368, 3.612, 26.51], [0.84, 4.595, 22.878], [1.007, 8.068, 20.875], [0.867, 7.423, 24.986], [2.84, 7.054, 20.971], [6.172, 5.743, 22.458], [2.272, 9.514, 21.397], [0.868, 8.859, 26.512], [7.867, 6.053, 26.452], [5.979, 7.089, 20.976], [2.617, 4.761, 26.084], [7.866, 2.175, 24.986], [0.575, 6.027, 20.593], [6.136, 9.547, 21.098], [0.868, 2.174, 24.985], [6.118, 3.294, 24.69], [7.558, 4.058, 15.568], [9.892, 3.759, 20.537], [0.812, 1.355, 22.666], [6.12, 0.768, 24.504], [9.618, 4.76, 26.084], [0.866, 0.8, 26.456], [3.265, 1.467, 20.474], [1.097, 8.627, 16.082], [9.511, 0.085, 17.72], [0.968, 4.41, 19.662], [7.189, 9.928, 14.037], [7.596, 2.821, 18.906], [2.476, 4.048, 20.88], [0.546, 4.73, 16.101], [4.216, 9.128, 19.366], [2.539, 1.303, 13.291], [8.905, 10.395, 12.107], [10.679, 4.905, 17.908], [2.15, 6.042, 16.139], [0.662, 9.622, 17.58], [2.693, 7.818, 15.149], [8.014, 5.207, 14.241], [3.7, 1.5, 16.649], [4.53, 7.328, 14.851], [6.178, 8.38, 14.546], [2.969, 2.087, 15.009], [2.64, 5.371, 18.716], [5.292, 6.708, 18.435], [4.632, 2.881, 14.348], [5.514, 8.703, 18.155], [7.47, 5.171, 17.928], [7.238, 8.099, 18.987], [1.677, 2.821, 18.564], [4.627, 2.897, 18.828], [1.207, 1.108, 15.493], [6.434, -0.074, 18.597], [7.918, 0.983, 18.361], [9.794, 5.684, 15.151], [7.036, 6.167, 19.401], [2.073, 3.646, 15.348], [6.132, 2.011, 21.052], [8.966, 4.433, 12.752], [9.784, 9.172, 21.306], [3.12, 1.722, 18.53], [4.823, 4.633, 16.748], [5.949, 9.039, 16.305], [3.709, 5.983, 17.414], [7.855, 9.891, 22.789], [1.023, 4.592, 12.846]]}, "run_times": ["melt and quench of 2 cells with the learned potential PET-MAD, 64 runs (186 atoms): 2,757 to 5,511 s each on 4 vCPUs (AMD EPYC, Intel Xeon).", "r²SCAN relaxation, 128 runs (186 atoms): 140 to 1,916 s each on 16 vCPUs (AMD EPYC, Intel Xeon).", "HSE06 single point, 4 runs (186 atoms): 699 to 1,373 s each on 16 vCPUs (AMD EPYC, Intel Xeon)."]}